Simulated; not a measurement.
{"material": "amorphous As₃₉Te₆₁", "family": "selector and phase-change alloys", "design": {"base": "Te", "second": "As", "second_percent": 39, "third": null, "third_percent": 0, "fourth": null, "fourth_percent": 0}, "nominal_atomic_percent": {"As": 39.0, "Te": 61.0}, "method": "One cell of this glass. A learned potential (a NEP) made a melt of about 100 atoms at 1400 K. The DFT code then cooled it on r²SCAN+rVV10's own forces, from 1200 to 300 K at 14 K/ps under 0.3 GPa, at Γ, with large-core PAW datasets, a cutoff of 300 eV, a smearing of 0.15 eV, steps of 12 fs and a loose convergence of the electrons. It then relaxed the atoms and the volume at 0 K, with its usual datasets. One cell's values scatter about the glass's. The load was chosen to bring six trial glasses near their measured densities when a learned potential cooled them. So fast a quench leaves more disorder than a real glass has, and the composition may really crystallise or unmix. The DFT code calculated the cells in r²SCAN+rVV10 at Γ, without spin. A cell counts as relaxed if no force is over 0.15 eV/Å. A learned potential proposes how the ions follow a strain or a field, and directions in which it slides are pinned. That can leave one cell's modulus a fifth too high. The moduli are Voigt's averages, an upper bound. Neighbours are counted within 0.4 Å of the sum of their covalent radii but not across four-membered rings, and their means are over the atoms. The mean bond length averages each kind of bond's median. The formation energy is from the elements' crystals, in the same build and at the same cutoff but on their own k-meshes, with no correction. The electrons' responses are plain r²SCAN's. ε∞ and the Born charges are by perturbation theory, on a shifted 2×2×2 mesh. The spectrum is the DFT code's, of independent electrons on a 2×2×2 mesh, with the empty bands raised by HSE06's shift. Tauc's line is fitted where α is 100,000 to 400,000 per cm. The index is at 1550 nm, from that spectrum alone. The index leaves out the defects' absorption, below the Tauc gap or under 0.25 eV in r²SCAN. From that cut up to the foot of the range of Tauc's fit, or to 0.2 eV above the cut if that is higher, ε₂ is capped by a curve of Tauc's form, (1 − cut/E)², which is scaled to meet the spectrum there, so that ε₂ falls to zero with no step. That shape is a choice. The cut, and the share of ε₂ that the cap keeps, are the whole glass's. A nearly gapless cell's index can be a fifth from the others'. In plain r²SCAN this cell's gap is 0.77 eV at Γ, but 0.67 eV on the spectrum's mesh, so a gap at Γ overstates its band gap.", "check_against_measurements": "None of these values has been checked against measurements.", "atoms_in_the_cell": {"As": 38, "Te": 60}, "density_g_per_cm3": 5.242, "youngs_modulus_gpa": null, "mean_coordination": 2.408, "mean_bond_length_angstrom": 2.649, "formation_energy_ev_per_atom": 0.11, "static_dielectric_constant": 19.391, "refractive_index": 3.801, "tauc_gap_ev": 0.961, "bulk_modulus_gpa": null, "shear_modulus_gpa": null, "electronic_dielectric_constant": 13.37, "hse06_gap_between_levels_at_gamma_ev": 1.07, "failures": [], "structure_relaxed_by_dft": {"cubic_cell_side_angstrom": 14.929, "positions_angstrom": {"As": [[4.921, 8.232, 3.133], [11.207, 13.713, 5.102], [8.988, 13.514, 0.65], [1.366, 0.781, 5.605], [6.749, 8.655, 0.078], [11.895, 1.507, 10.931], [1.61, 10.081, 6.539], [13.372, 13.528, 6.304], [12.135, 10.31, 3.466], [1.55, 0.68, 12.595], [1.817, 4.999, 10.946], [5.312, 10.109, 1.563], [11.069, 3.03, 9.128], [4.833, 13.456, 11.312], [0.542, 2.89, 4.475], [0.833, 6.972, 12.124], [7.927, 3.265, 7.095], [4.155, 13.218, 7.445], [13.813, 0.197, 2.78], [2.414, 8.356, 3.129], [8.278, 0.698, 9.911], [0.573, 6.056, 1.933], [1.748, 6.174, 8.761], [14.301, 3.956, 1.356], [13.756, 8.7, 9.821], [5.759, 1.346, 4.514], [9.914, 6.283, 5.888], [5.635, 9.283, 12.851], [10.477, 8.481, 11.711], [4.237, 5.912, 8.62], [11.879, 13.628, 2.741], [13.087, 10.798, 8.798], [5.091, 11.969, 9.37], [10.29, 7.166, 14.004], [0.133, 13.853, 4.499], [11.275, 8.056, 2.968], [5.524, 2.892, 6.472], [0.657, 1.952, 10.616]], "Te": [[12.371, 5.203, 9.885], [8.242, 14.795, 13.392], [2.586, 1.361, 8.904], [8.002, 6.191, 13.208], [10.961, 2.965, 14.696], [1.308, 9.312, 0.006], [14.422, 6.423, 4.305], [13.961, 7.796, 0.788], [2.081, 13.404, 0.942], [10.288, 11.26, 5.109], [10.178, 0.543, 1.975], [5.213, 11.594, 5.641], [5.447, 2.883, 2.434], [11.838, 5.22, 13.174], [8.233, 6.581, 7.884], [0.803, 3.976, 7.601], [1.995, 6.933, 5.374], [14.615, 12.058, 1.135], [13.31, 5.284, 7.235], [1.42, 2.43, 2.003], [2.503, 2.862, 13.761], [2.538, 12.291, 11.685], [7.37, 10.997, 2.913], [10.895, 9.417, 8.695], [7.11, 7.827, 11.175], [9.127, 0.936, 7.413], [7.66, 12.309, 8.94], [10.441, 14.264, 10.541], [13.898, 9.837, 6.475], [1.439, 9.014, 10.579], [13.327, 1.114, 7.138], [4.559, 1.091, 10.785], [3.543, 4.557, 3.629], [9.255, 3.853, 4.943], [3.522, 11.726, 14.214], [5.519, 5.313, 5.432], [9.92, 10.831, 12.721], [6.556, 3.288, 13.742], [9.021, 3.119, 10.786], [14.105, 0.744, 13.816], [8.858, 7.928, 4.108], [1.644, 12.442, 7.788], [5.435, 6.623, 1.107], [4.403, 5.325, 11.23], [10.843, 9.906, 1.181], [6.777, 8.789, 6.828], [3.475, 0.033, 4.158], [1.957, 10.805, 3.982], [12.921, 9.287, 12.269], [12.894, 2.172, 4.277], [4.548, 8.536, 8.54], [13.466, 13.009, 13.669], [6.743, 13.554, 1.994], [7.14, 11.438, 12.761], [5.827, 0.711, 14.5], [13.882, 0.034, 9.856], [0.024, 4.167, 13.726], [2.77, 7.17, 13.879], [8.528, 3.698, 0.76], [7.275, 13.385, 6.389]]}}, "notes_on_the_results": {"why_null": "Values of youngs_modulus_gpa, bulk_modulus_gpa and shear_modulus_gpa that aren't known to be sound are left out."}, "run_times": ["melt and quench on a learned NEP in LAMMPS, and an anneal on PET-MAD-S 1.6, of which only 4 hot melts are used here, 6 runs (98 to 102 atoms): 620 to 680 s each on 4 vCPUs (Intel Xeon).", "r²SCAN+rVV10 dynamics in the DFT code, for one of a quench's four stages, 16 runs (98 to 102 atoms): 126 to 223 s each on one H200.", "r²SCAN+rVV10 relaxation, 4 runs (98 to 102 atoms): 140 to 199 s each on 8 vCPUs (AMD EPYC).", "r²SCAN optical spectrum and HSE06 levels in the DFT code, 4 runs (98 to 102 atoms): 154 to 255 s each on 16 vCPUs (AMD EPYC).", "r²SCAN+rVV10 elastic constants in the DFT code, with the ions' moves proposed by the learned potential PET-MAD-S 1.6, 3 runs (98 to 102 atoms): 191 to 359 s each on 16 vCPUs (AMD EPYC, Intel Xeon).", "r²SCAN response to a field in the DFT code, 3 runs (98 to 102 atoms): 26 to 38 s each on one H100.", "r²SCAN+rVV10 force constants in the DFT code, along moves proposed by the learned potential PET-MAD-S 1.6, 3 runs (98 to 102 atoms): 180 to 412 s each on 16 vCPUs (AMD EPYC, Intel Xeon).", "elastic constants in the DFT code, with no result: 628 s on 16 vCPUs (Intel Xeon)."]}